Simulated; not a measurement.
{"material": "amorphous Hf₇₁Ta₁₂Al₁₀Zr₇ oxide", "family": "amorphous high-κ oxides", "design": {"base": "Hf", "second": "Al", "second_percent": 10, "third": "Ta", "third_percent": 12, "fourth": "Zr", "fourth_percent": 7, "nitrogen": 0}, "nominal_atomic_percent": {"Al": 3.32, "Hf": 23.59, "O": 66.78, "Ta": 3.99, "Zr": 2.33}, "method": "One cell of this glass, which learned potentials quenched from the melt and DFT then relaxed. One cell's values scatter about the glass's. Springs kept the hot anions from pairing. So fast a quench leaves more disorder than a real glass has, and the composition may really crystallise or unmix. VASP then calculated the cells in r²SCAN+rVV10 at one k-point, without spin. A cell counts as relaxed if no force is over 0.15 eV/Å. A learned potential proposes how the ions follow a strain or a field, and directions in which it slides are pinned. That can leave one cell's modulus a fifth too high. The moduli are Voigt's averages, an upper bound. Neighbours are counted within 1.32 times the cation's usual distance to its three nearest anions, and their means are over the cations. The mean bond length averages each kind of bond's median. The formation energy is from the elements' crystals and molecules, whose runs had their own cutoff and k-meshes, with no correction. The electrons' responses are plain r²SCAN's. The spectrum is of independent electrons on a finer mesh, with the empty bands raised by HSE06's shift. Tauc's line is fitted where α is 30,000 to 200,000 per cm, and no gap is given where it ends well below the cells' lowest transitions. The index is at 633 nm, from ε∞ in a finite field, with that spectrum's dispersion.", "check_against_measurements": {"summary": "Against measurements on dense films and bulk glasses of oxides and oxynitrides, this method's mean error, and its root-mean-square error in a change, were: density 1% low and 5% (45 cases); Young's modulus 18% low and 21% (29 cases); index 1% high and 3% (34 cases); dielectric constant κ 3% low and 37% (76 cases); Tauc gap 13% low and 23% (31 cases, and 1 with no value). Over amorphous materials of all sorts, they were 1% high and 2% for 50 bond lengths, and 1% high and 13% for 53 coordination numbers. No formation energy or thermal conductivity was compared.", "properties": {"density": {"bar": "met", "least_change_taken_as_resolved": "12%"}, "Young's modulus": {"bar": "missed, with an error in a change of 21% (23% among films), against a bar of 11% and 64% for predicting no change", "least_change_taken_as_resolved": "26%"}, "refractive index": {"bar": "missed, with an error in a change of 4.1% among films, against a bar of 3.5% and 19% for predicting no change", "least_change_taken_as_resolved": "7%"}, "dielectric constant κ": {"bar": "missed, with an error in a change of 37% (45% among films), against a bar of 15% and 90% for predicting no change", "least_change_taken_as_resolved": "57%"}, "Tauc gap": {"bar": "missed, with an error in a change of 23%, against a bar of 9% and 39% for predicting no change", "least_change_taken_as_resolved": "26%"}, "mean bond length": {"bar": "missed, with an error in a change of 2.7% among films, against a bar of 2% and 22% for predicting no change", "least_change_taken_as_resolved": "4%"}, "mean coordination number": {"bar": "missed, with an error in a change of 13% (15% among films), against a bar of 10% and 69% for predicting no change", "least_change_taken_as_resolved": "17%"}}}, "atoms_in_the_cell": {"Al": 2, "Hf": 24, "O": 67, "Ta": 4, "Zr": 3}, "density_g_per_cm3": 8.321, "youngs_modulus_gpa": 120.5, "mean_coordination": 6.121, "mean_bond_length_angstrom": 2.07, "formation_energy_ev_per_atom": -3.58, "bulk_modulus_gpa": 85.495, "shear_modulus_gpa": 47.625, "failures": [], "structure_from_the_learned_potential": {"cubic_cell_side_angstrom": 10.881, "positions_angstrom": {"Al": [[1.007, 7.036, 10.39], [9.012, 0.397, 9.736]], "Hf": [[8.744, 9.534, 3.863], [2.403, 4.691, 3.595], [10.777, 0.831, 6.756], [7.254, 2.076, 4.749], [8.481, 7.164, 1.311], [6.924, 8.478, 9.018], [8.114, 5.244, 4.071], [10.51, 4.856, 1.362], [8.806, 3.295, 7.453], [7.458, 5.033, 9.777], [5.198, 4.476, 5.49], [3.969, 8.406, 10.622], [5.953, 10.751, 6.555], [1.279, 3.888, 9.126], [1.009, 10.629, 3.8], [2.49, 10.216, 7.856], [3.241, 1.737, 5.675], [5.899, 2.555, 8.132], [5.661, 0.396, 10.616], [3.901, 5.809, 8.543], [0.496, 5.397, 6.318], [0.767, 1.682, 0.958], [9.984, 8.389, 7.735], [10.545, 2.866, 4.21]], "O": [[6.417, 3.84, 3.927], [1.252, 2.148, 10.009], [3.672, 3.34, 4.448], [3.361, 10.017, 9.555], [1.084, 1.435, 5.0], [2.177, 8.595, 3.773], [6.985, 6.282, 2.518], [2.808, 2.169, 1.309], [0.418, 10.013, 7.752], [10.071, 0.454, 0.316], [8.41, 7.662, 4.494], [1.854, 1.248, 7.304], [5.102, 7.275, 9.295], [5.926, 9.316, 10.539], [5.624, 4.648, 8.746], [4.984, 8.352, 4.84], [0.689, 5.204, 10.513], [8.612, 9.698, 9.05], [4.299, 5.85, 3.929], [1.134, 3.938, 5.022], [5.83, 4.682, 0.647], [9.374, 2.023, 5.682], [3.599, 4.604, 1.88], [7.613, 7.084, 10.34], [1.993, 5.243, 7.713], [8.694, 5.088, 0.495], [2.677, 7.038, 9.69], [10.829, 7.581, 9.176], [7.894, 0.65, 3.344], [10.706, 7.217, 6.36], [1.335, 6.054, 2.416], [8.731, 3.196, 3.246], [9.541, 4.61, 5.401], [10.546, 7.215, 0.906], [10.512, 1.136, 2.878], [6.667, 5.931, 5.329], [5.843, 8.893, 7.344], [0.857, 3.524, 2.508], [2.697, 8.549, 6.703], [6.002, 0.41, 8.586], [7.597, 3.008, 9.139], [3.194, 4.277, 9.788], [6.909, 3.657, 6.435], [1.745, 0.04, 1.882], [8.183, 8.966, 2.028], [3.937, 0.083, 6.661], [1.999, 6.186, 5.001], [1.944, 8.302, 0.726], [4.277, 6.183, 6.523], [10.849, 3.658, 7.57], [4.529, 7.306, 1.399], [10.343, 10.295, 5.224], [7.61, 0.866, 0.03], [8.717, 5.102, 8.302], [4.212, 10.171, 1.156], [7.347, 9.86, 5.344], [4.77, 2.079, 9.797], [5.234, 1.635, 1.494], [3.113, 0.388, 3.997], [8.073, 7.673, 7.46], [4.315, 3.064, 6.883], [9.974, 2.918, 0.85], [5.442, 1.268, 4.966], [9.53, 5.915, 2.796], [10.662, 9.147, 2.932], [7.228, 1.404, 6.782], [9.588, 1.381, 8.332]], "Ta": [[3.385, 7.553, 5.317], [1.089, 7.898, 2.307], [3.648, 0.691, 2.185], [5.169, 5.806, 2.146]], "Zr": [[8.738, 1.488, 1.684], [6.846, 7.846, 5.798], [4.276, 3.382, 0.359]]}}, "structure_relaxed_by_dft": {"cubic_cell_side_angstrom": 10.854, "positions_angstrom": {"Al": [[1.01, 7.012, 10.34], [8.991, 0.386, 9.729]], "Hf": [[8.713, 9.511, 3.859], [2.378, 4.681, 3.582], [10.748, 0.863, 6.775], [7.225, 2.106, 4.726], [8.46, 7.156, 1.281], [6.896, 8.478, 8.983], [8.106, 5.261, 4.049], [10.485, 4.834, 1.336], [8.769, 3.289, 7.432], [7.431, 5.03, 9.739], [5.169, 4.488, 5.474], [3.97, 8.371, 10.6], [5.926, 10.725, 6.524], [1.302, 3.853, 9.092], [0.993, 10.585, 3.835], [2.495, 10.217, 7.857], [3.196, 1.764, 5.672], [5.873, 2.545, 8.112], [5.626, 0.378, 10.59], [3.894, 5.793, 8.504], [0.493, 5.385, 6.3], [0.778, 1.653, 0.996], [9.959, 8.385, 7.692], [10.508, 2.856, 4.203]], "O": [[6.369, 3.865, 3.887], [1.282, 2.141, 10.031], [3.66, 3.335, 4.425], [3.411, 10.017, 9.535], [1.064, 1.432, 5.014], [2.184, 8.54, 3.757], [6.988, 6.27, 2.492], [2.814, 2.131, 1.372], [0.432, 10.009, 7.745], [10.057, 0.435, 0.33], [8.374, 7.621, 4.462], [1.85, 1.293, 7.325], [5.101, 7.259, 9.256], [5.922, 9.279, 10.536], [5.62, 4.651, 8.678], [4.967, 8.349, 4.804], [0.698, 5.182, 10.47], [8.608, 9.673, 9.011], [4.266, 5.856, 3.918], [1.146, 3.902, 5.029], [5.814, 4.634, 0.638], [9.337, 2.026, 5.675], [3.589, 4.582, 1.88], [7.584, 7.071, 10.299], [1.984, 5.229, 7.694], [8.68, 5.079, 0.475], [2.675, 7.022, 9.647], [10.806, 7.544, 9.119], [7.89, 0.65, 3.36], [10.677, 7.214, 6.312], [1.345, 6.043, 2.382], [8.686, 3.196, 3.248], [9.536, 4.609, 5.368], [10.525, 7.221, 0.874], [10.488, 1.12, 2.891], [6.647, 5.912, 5.315], [5.8, 8.872, 7.314], [0.852, 3.507, 2.51], [2.696, 8.569, 6.672], [6.003, 0.387, 8.57], [7.564, 3.01, 9.117], [3.203, 4.261, 9.759], [6.899, 3.652, 6.384], [1.759, 0.009, 1.925], [8.176, 8.957, 2.014], [3.923, 0.136, 6.677], [1.974, 6.165, 4.989], [1.959, 8.292, 0.692], [4.258, 6.183, 6.493], [10.823, 3.614, 7.545], [4.543, 7.254, 1.38], [10.292, 10.269, 5.249], [7.591, 0.851, 0.02], [8.699, 5.101, 8.262], [4.202, 10.118, 1.174], [7.323, 9.827, 5.338], [4.743, 2.063, 9.761], [5.232, 1.615, 1.489], [3.079, 0.355, 4.056], [8.044, 7.653, 7.437], [4.299, 3.077, 6.863], [9.946, 2.897, 0.871], [5.424, 1.263, 4.912], [9.531, 5.915, 2.766], [10.627, 9.122, 2.953], [7.189, 1.415, 6.759], [9.544, 1.385, 8.338]], "Ta": [[3.355, 7.558, 5.268], [1.071, 7.888, 2.264], [3.669, 0.65, 2.246], [5.174, 5.758, 2.151]], "Zr": [[8.708, 1.465, 1.679], [6.814, 7.822, 5.787], [4.242, 3.336, 0.38]]}}, "run_times": ["melt and quench on the learned potential PET-MAD-S 1.6 (with VASP's single points, to correct its pressure), 6 runs (99 to 102 atoms): 4,943 to 7,853 s each on 4 vCPUs (AMD EPYC, Intel Xeon).", "r²SCAN+rVV10 relaxation in VASP, 6 runs (99 to 102 atoms): 320 to 945 s each on 16 vCPUs (AMD EPYC, Intel Xeon).", "r²SCAN response to a field in VASP, 4 runs (99 to 102 atoms): 1,282 to 1,890 s each on 16 vCPUs (AMD EPYC).", "r²SCAN+rVV10 force constants in VASP, 4 runs (99 to 102 atoms): 524 to 730 s each on 16 vCPUs (AMD EPYC, Intel Xeon).", "r²SCAN+rVV10 elastic constants in VASP, 6 runs (99 to 102 atoms): 783 to 1,271 s each on 16 vCPUs (AMD EPYC, Intel Xeon).", "HSE06 levels in VASP, 4 runs (99 to 102 atoms): 215 to 386 s each on 16 vCPUs (AMD EPYC).", "r²SCAN optical spectrum in VASP, 4 runs (99 to 102 atoms): 585 to 739 s each on 16 vCPUs (AMD EPYC, Intel Xeon)."]}